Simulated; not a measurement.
{"formula": "HgMn(SeCN)4", "space_group": "I-4", "property": "orbital make-up of the electronic states", "method": {"name": "r²SCAN, with Löwdin's projections of the states", "program": "our DFT code", "known_error": "In our tests on 61 crystals, our DFT code and VASP agreed within 0.05 eV on a centre and 1 point on a share nine times in ten, but another choice of orbitals often changes a share by 10 to 60% of itself, and typically moves a centre by 0.1 eV, or by 0.3 for an early metal's d and 0.7 for a metal's p."}, "notes": ["Our DFT code projects the states on free atoms' orbitals, made orthogonal by Löwdin's method, and our own script averages over energy, so counts and shares are approximate.", "A shell's centre is the mean energy of the middle 80% of its filled states, over all its element's atoms, and its marks are the means around their 10% and 90% points. Its count includes its share of the bonds, so a formally empty shell has one too.", "What a shell has below the lowest energy that is counted, as in the 2s bands of N, O and F, is left out, so its count can be short.", "Energies are from the valence-band top, and states are counted down to −12 eV, or −17 for Hg 5d. A shell may have gaps between its marks, so its centre is a mean and needn't be a level. Weight in a distant band can pull a mark far out, and the centre too.", "The shares of the highest filled and the lowest empty state are means over any states that are degenerate with them. Those within 0.3 eV can differ, since a flatter band nearby can outweigh that state.", "These states are calculated without spin–orbit coupling, which would split Hg 5d and Se 4p.", "The remaining notes are on the crystal's structure and ground state.", "r²SCAN can choose the wrong magnetic order, or give one to a crystal that really has none."], "caution": "Some of these results are doubtful; see the notes after them.", "values": {"filled_shells": {"Hg 5d": {"electrons_per_atom": 10.0, "centre_eV": -5.96, "lower_mark_eV": -6.6, "upper_mark_eV": -4.7}, "Mn 3d": {"electrons_per_atom": 5.2, "centre_eV": -1.78, "lower_mark_eV": -5.6, "upper_mark_eV": -0.3}, "C 2p": {"electrons_per_atom": 2.2, "centre_eV": -4.23, "lower_mark_eV": -5.5, "upper_mark_eV": -3.2}, "N 2p": {"electrons_per_atom": 3.7, "centre_eV": -4.24, "lower_mark_eV": -7.0, "upper_mark_eV": -0.7}, "Se 4p": {"electrons_per_atom": 4.2, "centre_eV": -2.01, "lower_mark_eV": -6.1, "upper_mark_eV": -0.3}}, "shares_within_0.3_eV_of_the_valence_band_top_percent": {"Se 4p": 62, "Mn 3d": 17, "N 2p": 15, "Hg 5d": 2, "C 2p": 1, "the rest": 3}, "shares_within_0.3_eV_of_the_conduction_band_bottom_percent": {"Se 4p": 23, "N 2p": 11, "C 2p": 11, "Mn 3d": 10, "the rest": 44}, "shares_of_the_highest_filled_state_percent": {"Se 4p": 63, "Mn 3d": 16, "N 2p": 15, "Hg 5d": 3, "the rest": 3}, "shares_of_the_lowest_empty_state_percent": {"Se 4p": 25, "N 2p": 9, "C 2p": 8, "Mn 3d": 7, "the rest": 52}}, "structure": {"cell": {"a": 11.47, "c": 4.817}, "sites": [["Hg", "2a", 0, 0, 0], ["Mn", "2c", 0, 0.5, 0.25], ["C", "8g", 0.0728, 0.2792, 0.885], ["N", "8g", 0.0448, 0.361, 0.0123], ["Se", "8g", 0.1184, 0.1555, 0.6852]], "relaxed_in": "r²SCAN", "starting_structure": "a measured one from the Crystallography Open Database"}, "ground_state": {"method": "r²SCAN", "program": "our DFT code", "energy_above_hull_meV_per_atom": 329, "magnetic_order": "antiferromagnetic"}, "notes_on_the_results": {"notes": ["The rest of the states lies in shells that aren't named, such as most elements' outer s, or in no orbital, as between the atoms. At the conduction-band bottom it is so large that the named shells are a poor description. Most metals' empty p shells aren't projected on, so their neighbours' counts and shares take in part of that weight.", "The remaining notes are on the crystal's structure and ground state.", "Its volume ends 5% larger than in the measured structure from which it began, which is beyond the usual error.", "Without a U, the gap in r²SCAN of a compound with moments on an open d shell can be several times too narrow."]}, "run_times": {"this_property": ["Our DFT code, r²SCAN single point with density of states (28 atoms, 108 k-points, 576-point k-mesh for the density of states, spin-polarised): 5.2 min on 16 vCPUs (AMD EPYC)."]}}